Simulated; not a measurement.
{"formula": "Gd2Sn2O7", "space_group": "Fd-3m", "property": "magnetic ground state among collinear orders", "method": {"name": "r²SCAN", "program": "dft", "known_error": "On compounds whose moments are Gd's in our tests, it told rightly whether a magnet has a net moment or is an antiferromagnet in 74 of 88, and gave a net moment to 14 of the 68 antiferromagnets."}, "notes": ["The moments are spins alone, and a site's is that within a sphere whose radius is about 0.4 of its atom's shortest bond.", "The values with spin–orbit coupling rest on a further run, with no atom moved and the spins started along c. All the others leave it out.", "The gap in r²SCAN is typically 20 to 30% too narrow, by our tests."], "caution": "Some of these results are doubtful; see the notes after them.", "values": {"magnetic_order": "antiferromagnetic", "kind_of_order_is_decided_in_this_method": true, "net_moment_μB_per_formula_unit": 0.0, "site_moments_μB": {"Gd": [6.85, -6.85]}, "with_spin_orbit": {"sizes_of_spin_moments_μB": {"Gd": 6.82}}, "without_it_on_the_same_k_points": {"sizes_of_spin_moments_μB": {"Gd": 6.85}}, "list_of_orders": [{"order": "the ground state's order (spins opposed in 2/3 of the Gd–Gd pairs at 3.70 Å and 2/3 at 6.42 Å)", "energy_meV_per_magnetic_atom": -2.6}, {"order": "spins opposed in 2/3 of the Gd–Gd pairs at 3.70 Å and 1/3 at 6.42 Å", "energy_meV_per_magnetic_atom": -2.6}, {"order": "spins opposed in half of the Gd–Gd pairs at 3.70 Å and half at 6.42 Å", "energy_meV_per_magnetic_atom": -1.9}, {"order": "spins opposed in 1/3 of the Gd–Gd pairs at 3.70 Å and 2/3 at 6.42 Å", "energy_meV_per_magnetic_atom": -1.3}, {"order": "parallel spins", "energy_meV_per_magnetic_atom": 0}]}, "structure": {"origin_choice": 2, "cell": {"a": 10.478}, "sites": [["Gd", "16c", 0, 0, 0], ["Sn", "16d", 0.5, 0.5, 0.5], ["O", "8a", 0.125, 0.125, 0.125], ["O", "48f", 0.4144, 0.125, 0.125]], "relaxed_in": "r²SCAN", "starting_structure": "a calculated one from the Materials Project"}, "measured": ["The measured magnetic order is antiferromagnetic, in the Palmer–Chalker state, with k = (0, 0, 0), at 0.1 K, by neutron diffraction, on a powder (Wills et al., arXiv:cond-mat/0602138, 2006).", "A real order can be non-collinear, or repeat over a longer distance than any of the few arrangements that are calculated."], "ground_state": {"method": "r²SCAN", "program": "dft", "energy_above_hull_meV_per_atom": 0}, "notes_on_the_results": {"notes": ["By their coarse meshes of k-points, the list's energies can be several meV off.", "Spins are opposed in 2/3 of the Gd–Gd pairs at 3.70 Å. The spins form alternating (100) layers, 2.6 Å apart.", "This is the lowest state found from five collinear starts. The list's distances and energies, per Gd, are from rougher runs with fewer k-points, on the structure relaxed from parallel spins. With the full k-points, and relaxed only where that promised a gain, this state lies 2.6 meV per Gd below parallel spins."]}}